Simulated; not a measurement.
{"property": "XPS core-level shifts at a defect", "host": "α-quartz SiO₂", "formula": "SiO2", "space_group": "P3_221", "defect": "N on a site of O next to an interstitial Li", "symbol": "N_O–Li_i(0)", "charge": 0, "series": ["Core-level shifts of N in α-quartz SiO₂", "Core-level shifts of Li in α-quartz SiO₂", "Core-level shifts of the host's atoms around a guest on a site of O next to an interstitial Li in α-quartz SiO₂"], "method": "Every value is calculated by DFT, and not measured, in the plane-wave PAW program VASP 6.6.1. The cell has 144 sites, on a lattice from r²SCAN in our DFT code, with one mean-value k-point, a cutoff of 410 eV and the PAW files Li_GW, N, O and Si_GW. The start is the lowest state of this charge in an earlier search of many sites, shapes and spins, in r²SCAN and HSE06. Its relaxation is in the meta-GGA r²SCAN, as a closed shell. That state's bonds, charges and core levels are used to choose at most three atoms, within 5.5 Å of the defect. On that structure, r²SCAN, the screened hybrid HSE06 and the GGA PBEsol give each one's binding energy as the difference of two total energies (ΔSCF), without and with a whole core hole. Its electron leaves the cell, the valence electrons relax, and the atoms and the other core electrons are held. The hole has no spin, and there is no spin–orbit coupling. Such an energy holds a constant of the PAW file, so only its shift is given, from a reference in the same supercell. Our own code aligns each cell with the perfect one by its far atoms' core levels, and takes out the potential of a charged defect's images, as Kumagai and Oba's point charges (Phys. Rev. B 89, 195205) in the crystal's calculated static permittivity. Bader charges are from critic2, with the smooth valence density summed in the whole density's basins, so they can differ from all-electron ones. The warm-ups start from neutral atoms' density, which in a charged cell draws a harmless warning from VASP's mixer (BRMIX).", "definitions": "A positive shift is to a higher binding energy. It's that between two peaks of one sample, with one Fermi level, in the limit of few defects. A defect that moves the Fermi level also moves all the peaks together, which isn't counted. A charged defect's own potential is counted, with no screening by free carriers or by a nearby defect of the other sign. The initial-state part is from the Kohn–Sham core level in the ground state, and the screening part is the rest, which is negative where the electrons screen the hole better than at the reference. The final state is the one that an SCF with a closed shell reached, and there are no satellites, widths or intensities. Few atoms lie beside a dilute defect, so a shift doesn't show that its peak could be seen. A small v is a vacancy.", "lab_check": "This method missed its lab check, whose mark was a mean miss of 25%. On 36 shifts of a host's atom with one or two known bonds changed, r²SCAN's mean miss was 0.63 eV, or 56% of the measured shifts' mean size (59% in HSE06 and 52% in PBEsol). Of the 34 that were measured at 0.3 eV or more, it gave 33 the right sign and 1 almost no shift, but it gave the smaller shift of Si–H in silicon the wrong sign. All are lines of O, C, Si, Ge or As, so no metal's line was checked, and none was measured at a lone defect in a bulk crystal. They are of the same bond at a surface, at an interface or in a film, where its strain, screening and charge differ. Our shift was too large in 13 of the 14 where our defect was charged (mostly O–H), and too small in 15 of the 22 where it was neutral. On 6 shifts between two forms of a guest, mostly in heavily doped or implanted samples, r²SCAN's mean miss was 2.55 eV (89%), with every sign right. Most of that miss is from two shifts in SiO₂ between forms of opposite charge, which it made about 2.5 times too large.", "known_error": "In our tests in r²SCAN, a cell about twice as large moved 35 shifts at 16 charged defects by a mean 0.02 eV (1.5% of their mean size) and at most 0.08, and 12 shifts at 6 neutral ones by a mean 0.04 eV (6%) and at most 0.15, at a deep defect in silicon. A cutoff of 600 eV with harder PAW files for the light elements moved 20 shifts by a mean 0.01 eV (0.7%). Like atoms' core levels in the perfect cells differ by up to 0.04 eV, and mostly by under 0.01, so a shift of under 0.1 eV means little. Searching 61 defects again, with three times the random moves, found a lower state at 7 of their 183 stable charges (4%).", "notes": ["In our tests on a few gas molecules, the frozen core of this PAW file for Si made Si 2p shifts about 10% larger than all-electron ΔSCF's in PySCF with bonds to F or Cl, and about 20% with bonds to O."], "lines": [{"line": "N 1s", "atom": "N1", "which": "the defect's own N", "neighbours_in_r²SCAN": "2 Si at 1.63 Å and 1 Li at 1.93 Å", "Bader_charge_in_r²SCAN_e": -2.26, "against": "the line of N_O(-1) in the same crystal", "shift_eV": {"r²SCAN": 1.51, "HSE06": 1.53, "PBEsol": 1.48}, "agreement_between_methods": "The three methods agree on the sign. They span 0.05 eV, or 3% of their mean size.", "parts_in_r²SCAN_eV": {"initial_state": 1.43, "screening": 0.08}, "alignment_and_images_included_in_r²SCAN_eV": 0.75, "reference_sites_in_r²SCAN": [{"neighbours": "2 Si at 1.62 Å", "Bader_charge_e": -2.23}]}, {"line": "Li 1s", "atom": "Li2", "which": "the defect's own Li", "neighbours_in_r²SCAN": "1 N at 1.93 Å, 3 O at 2.00 to 2.02 Å and 2 Si at 2.52 to 2.60 Å", "Bader_charge_in_r²SCAN_e": 0.86, "against": "the line of Li_i(+1) in the same crystal", "shift_eV": {"r²SCAN": -1.98, "HSE06": -2.02, "PBEsol": -1.93}, "agreement_between_methods": "The three methods agree on the sign. They span 0.09 eV, or 5% of their mean size.", "parts_in_r²SCAN_eV": {"initial_state": -1.76, "screening": -0.22}, "alignment_and_images_included_in_r²SCAN_eV": -0.74, "reference_sites_in_r²SCAN": [{"neighbours": "4 O at 1.95 to 1.98 Å and 2 Si at 2.55 to 2.60 Å", "Bader_charge_e": 0.87}]}, {"line": "Si 2p", "atom": "Si3", "which": "the Si whose bonds the defect changes most, or one of several such, which is on or near a site of its own, 1.6 Å from the nearest part of the defect", "neighbours_in_r²SCAN": "1 N at 1.63 Å, 3 O at 1.63 to 1.69 Å and 1 Li at 2.52 Å", "Bader_charge_in_r²SCAN_e": 3.18, "against": "the line of Si in the perfect crystal", "shift_eV": {"r²SCAN": -1.12, "HSE06": -1.12, "PBEsol": -1.06}, "agreement_between_methods": "The three methods agree on the sign. They span 0.06 eV, or 5% of their mean size.", "parts_in_r²SCAN_eV": {"initial_state": -0.89, "screening": -0.23}, "alignment_and_images_included_in_r²SCAN_eV": 0.01, "reference_sites_in_r²SCAN": [{"neighbours": "4 O at 1.61 to 1.62 Å", "Bader_charge_e": 3.23}]}], "structure_in_r²SCAN": {"shape": "One N lies on a 2-fold site of O, with 2 Si at 1.63 Å and 1 Li at 1.93 Å. One Li lies between the sites, with 1 N at 1.93 Å, 3 O at 2.00 to 2.02 Å and 2 Si at 2.52 to 2.60 Å. Those two atoms are 1.93 Å apart.", "largest_force_eV_per_Å": 0.02, "triplet_above_the_closed_shell_at_this_structure_and_k_point_eV": 5.94, "nearest_and_most_shifted_atoms": {"columns": "atom, x, y and z (Å from the defect's middle), Bader charge (e), and initial-state shift (eV; Li 1s, N 1s, O 1s and Si 2p) from its own site in the perfect crystal, or for one of the defect's own atoms from its reference", "rows": ["N1 0.123 0.773 0.564 -2.26 +1.43", "Li2 -0.122 -0.773 -0.564 +0.86 -1.76", "Si3 1.142 1.403 -0.545 +3.18 -0.89", "Si4 -1.332 1.097 1.233 +3.19 -1.10", "O5 0.031 -2.667 0.063 -1.63 +0.72", "O6 -1.836 -1.577 -1.225 -1.63 +0.70", "O7 1.197 0.212 -1.738 -1.64 +0.03", "Si8 -1.436 -3.016 -0.566 +3.22 +0.50", "O9 -1.994 -0.293 1.811 -1.63 -0.44", "O10 -2.409 1.683 0.139 -1.63 -0.55", "O11 2.672 1.622 -0.021 -1.62 -0.33", "O12 -1.344 2.165 2.477 -1.62 -0.46", "O13 0.721 2.775 -1.314 -1.62 -0.33", "Si14 2.149 -0.902 -2.420 +3.23 +0.05", "O15 1.173 -2.058 -3.003 -1.62 +0.17", "Si16 1.074 -3.181 1.229 +3.23 +0.31"]}, "references": {"Li_i(+1)": "One Li lies between the sites, with 4 O at 1.95 to 1.98 Å and 2 Si at 2.55 to 2.60 Å.", "N_O(-1)": "One N lies on a 2-fold site of O, with 2 Si at 1.62 Å."}, "primitive_cell_Å": ["4.9192 0.0000 0.0000", "-2.4596 4.2602 0.0000", "0.0000 0.0000 5.4160"], "supercell_matrix": [[-2, 1, 0], [-2, -3, 0], [2, 1, 2]], "nearest_image_Å": 13}, "run_times": ["r²SCAN relaxation in VASP, with core levels and a triplet's single point, 3 runs (144 to 145 atoms): 736 to 1,890 s each on 16 vCPUs (AMD EPYC, Intel Xeon).", "r²SCAN relaxation of the perfect cell in VASP, with core levels and Bader charges (144 atoms): 271 s on 16 vCPUs (Intel Xeon).", "r²SCAN single point in VASP, and its Bader charges in critic2, 4 runs (144 to 145 atoms): 145 to 227 s each on 16 vCPUs (AMD EPYC, Intel Xeon).", "r²SCAN single points without a core hole and with each, in VASP, from a semilocal warm-up, 5 runs (144 to 145 atoms): 248 to 843 s each on 16 vCPUs (AMD EPYC, Intel Xeon).", "HSE06 single point without a core hole, in VASP, from a semilocal warm-up, 4 runs (144 to 145 atoms): 331 to 707 s each on 16 vCPUs (AMD EPYC).", "HSE06 single point with a core hole, in VASP, from a semilocal warm-up, 7 runs (144 to 145 atoms): 411 to 1,044 s each on 16 vCPUs (AMD EPYC, Intel Xeon).", "PBEsol single points without a core hole and with each, in VASP, from a semilocal warm-up, 5 runs (144 to 145 atoms): 152 to 402 s each on 16 vCPUs (AMD EPYC, Intel Xeon).", "PBEsol single point without a core hole, in VASP, from a semilocal warm-up (144 atoms): 74 s on 16 vCPUs (Intel Xeon)."]}